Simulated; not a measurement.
{"formula": "RbH5P2O8", "space_group": "C2/c", "property": "orbital make-up of the electronic states", "method": {"name": "r²SCAN, with Löwdin's projections of the states", "program": "our DFT code", "known_error": "In our tests on 61 crystals, our DFT code and VASP agreed within 0.05 eV on a centre and 1 point on a share nine times in ten, but another choice of orbitals often changes a share by 10 to 60% of itself, and typically moves a centre by 0.1 eV, or by 0.3 for an early metal's d and 0.7 for a metal's p."}, "notes": ["Our DFT code projects the states on free atoms' orbitals, made orthogonal by Löwdin's method, and our own script averages over energy, so counts and shares are approximate.", "A shell's centre is the mean energy of the middle 80% of its filled states, over all its element's atoms, and its marks are the means around their 10% and 90% points. Its count includes its share of the bonds, so a formally empty shell has one too.", "What a shell has below the lowest energy that is counted, as in the 2s bands of N, O and F, is left out, so its count can be short.", "Energies are from the valence-band top, and states are counted down to −12 eV, or −17 for Rb 4p. A shell may have gaps between its marks, so its centre is a mean and needn't be a level. Weight in a distant band can pull a mark far out, and the centre too.", "The shares of the highest filled and the lowest empty state are means over any states that are degenerate with them. Those within 0.3 eV can differ, since a flatter band nearby can outweigh that state.", "These states are calculated without spin–orbit coupling, which would split Rb 4p.", "The remaining notes are on the crystal's structure and ground state.", "The gap in r²SCAN is typically 20 to 30% too narrow, by our tests."], "caution": "Some of these results are doubtful; see the notes after them.", "structure": {"cell": {"a": 10.263, "b": 7.778, "c": 9.578, "beta": 102.03}, "sites": [["Rb", "4a", 0, 0, 0], ["H", "4e", 0, 0.304, 0.25], ["H", "8f", 0.1574, 0.4599, 0.4804], ["H", "8f", 0.181, 0.2619, 0.8209], ["P", "8f", 0.1822, 0.4469, 0.1981], ["O", "8f", 0.0819, 0.2994, 0.1777], ["O", "8f", 0.1497, 0.4153, 0.5766], ["O", "8f", 0.179, 0.1311, 0.8136], ["O", "8f", 0.1897, 0.4573, 0.8368]], "relaxed_in": "r²SCAN", "starting_structure": "a calculated one from the Materials Project"}, "values": {"filled_shells": {"Rb 4p": {"electrons_per_atom": 6.0, "centre_eV": -7.75, "lower_mark_eV": -7.8, "upper_mark_eV": -7.6}, "H 1s": {"electrons_per_atom": 0.4, "centre_eV": -7.05, "lower_mark_eV": -8.8, "upper_mark_eV": -3.6}, "P 3p": {"electrons_per_atom": 1.1, "centre_eV": -4.95, "lower_mark_eV": -7.3, "upper_mark_eV": -2.2}, "O 2p": {"electrons_per_atom": 5.0, "centre_eV": -2.58, "lower_mark_eV": -7.2, "upper_mark_eV": -0.3}}, "shares_within_0.3_eV_of_the_valence_band_top_percent": {"O 2p": 98, "the rest": 1}, "shares_within_0.3_eV_of_the_conduction_band_bottom_percent": {"H 1s": 12, "O 2p": 3, "the rest": 85}, "shares_of_the_highest_filled_state_percent": {"O 2p": 98, "the rest": 1}, "shares_of_the_lowest_empty_state_percent": {"H 1s": 11, "O 2p": 1, "the rest": 87}}, "ground_state": {"method": "r²SCAN", "program": "our DFT code", "energy_above_hull_meV_per_atom": 0, "magnetic_order": "none"}, "notes_on_the_results": {"notes": ["The highest energy at which Rb 4p holds most of the states is −7.64 eV, and the next band begins 0.35 eV above that.", "The rest of the states lies in shells that aren't named, such as most elements' outer s, or in no orbital, as between the atoms. At the conduction-band bottom it is so large that the named shells are a poor description. Most metals' empty p shells aren't projected on, so their neighbours' counts and shares take in part of that weight."]}, "run_times": {"this_property": ["Our DFT code, r²SCAN single point with density of states (32 atoms, 48 k-points, 486-point k-mesh for the density of states): 37 s on 16 vCPUs (AMD EPYC)."]}}